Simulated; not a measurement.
{"formula": "KTl2InBr4", "space_group": "P2/m", "property": "electric field gradients and quadrupole couplings", "method": {"name": "r²SCAN+rVV10", "program": "dft", "known_error": "In our tests on 74 crystals, 83 quadrupole couplings of various elements lay typically 10% from the measured ones, and within 25% four times in five, though small ones can be far off."}, "notes": ["The gradients are for atoms at rest. Vzz is the tensor's principal value of largest size. A coupling is the size of eQVzz/h, for the isotope's tabulated quadrupole moment Q (Stone, IAEA, INDC(NDS)-0833, 2021). A site's number counts its element's sites in the structure's order.", "Spin–orbit coupling is left out, which can move the gradients at and beside Tl and In. In our tests it moved some heavy elements' by next to nothing, and Bi's in Bi₂Se₃ by over half.", "We haven't compared a gradient at Tl1 and Tl2 with measurement, so the known error doesn't cover it.", "The remaining notes are on the crystal's structure and ground state.", "Without spin–orbit coupling, the gap in r²SCAN+rVV10 of a halide of Tl or Pb is typically about 10% too narrow.", "With spin–orbit coupling a gap in r²SCAN+rVV10 is usually too narrow, so it needn't be nearer the real one than the gap without."], "values": {"sites": {"K": {"Vzz_1e21_V_per_m2": 0.073, "asymmetry": 0.42, "isotope": "39K", "quadrupole_coupling_size_MHz": 0.106, "highest_NQR_line_MHz": 0.054}, "Tl1": {"Vzz_1e21_V_per_m2": -0.7, "asymmetry": 0.07}, "Tl2": {"Vzz_1e21_V_per_m2": -0.65, "asymmetry": 0.13}, "In": {"Vzz_1e21_V_per_m2": -0.28, "asymmetry": 0.35, "isotope": "115In", "quadrupole_coupling_size_MHz": 5.23, "highest_NQR_line_MHz": 0.863}, "Br1": {"Vzz_1e21_V_per_m2": -3.06, "asymmetry": 0.07, "Vzz_axis": "along its bonds to K and Tl", "isotope": "79Br", "quadrupole_coupling_size_MHz": 22.9, "highest_NQR_line_MHz": 11.4}, "Br2": {"Vzz_1e21_V_per_m2": 3.13, "asymmetry": 0.21, "Vzz_axis": "along its bonds to In and Tl", "isotope": "79Br", "quadrupole_coupling_size_MHz": 23.3, "highest_NQR_line_MHz": 11.8}}}, "structure": {"cell": {"a": 8.051, "b": 4.635, "c": 8.071, "beta": 109.27}, "sites": [["K", "1a", 0, 0, 0], ["Tl", "1e", 0.5, 0.5, 0], ["Tl", "1g", 0.5, 0, 0.5], ["In", "1f", 0, 0.5, 0.5], ["Br", "2m", 0.2455, 0, 0.7512], ["Br", "2n", 0.2441, 0.5, 0.2459]], "relaxed_in": "r²SCAN+rVV10", "starting_structure": "a calculated one from the Alexandria database"}, "ground_state": {"method": "r²SCAN+rVV10", "program": "dft", "energy_above_hull_meV_per_atom": 36, "magnetic_order": "none"}, "notes_on_the_results": {"notes": ["By Löwdin's projections, Br1's p orbital along the axis of Vzz holds 1.85 electrons, and the two across it 1.78 each on average; Br2's p orbital along the axis of Vzz holds 1.79 electrons, and the two across it 1.85 each on average. These counts move charge from anions to cations, so they compare only between sites with like neighbours, and to about 0.03 electron. In our tests an imbalance of under 0.2 electron followed the gradient poorly."]}, "run_times": {"this_property": ["r²SCAN+rVV10 single point with electric field gradients (8 atoms, 128 k-points): 13 s on 4 vCPUs (AMD EPYC).", "r²SCAN+rVV10 single point (8 atoms, 128 k-points): 18 s on 4 vCPUs (AMD EPYC).", "Together these used 2.1 vCPU-minutes."]}}